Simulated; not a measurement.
{"fragment": "SiF2I", "formula": "SiF2I", "face": "C54-TiSi₂(131)", "about": "Part of a network of reactions for the thermal atomic layer deposition of TiSi2 on itself. The slab was cut from the crystal at rev-vdW-DF2's lattice (a = 4.805, b = 8.267, c = 8.541 Å), and is 7.5 Å thick, with its lowest 50% of atoms held and Si and Ti outermost. In rev-vdW-DF2 its surface energy is 10% above that of the lowest face that was tried, (111), at chemical potentials midway between those of the film's equilibria with its two neighbouring solids. In rev-vdW-DF2's tests of this slab with Cl, CO and an adatom, a finer k-mesh than the energies' moved an energy of adsorption by up to 0.01 eV (0.8%), a wider cell (where the site was the same) by 0.008 eV (0.5%), and more held layers by 0.01 eV (0.7%), where the percentages are of those energies' mean size. By rev-vdW-DF2's static energies this ending would take up more Si even at the film's Si-poor limit, so a lone fragment here binds to a face that would probably be partly covered. The film is taken to be this form of the crystal, though it may grow in another, or be amorphous.", "method": "Plane-wave PAW DFT. rev-vdW-DF2 made the structures and vibrations, from starts that learned potentials proposed, and r²SCAN+rVV10, optB88-vdW and RPBE are single points on those structures. optB88-vdW is close kin to rev-vdW-DF2, so their agreement shows little, and RPBE has no dispersion, so it binds large fragments too weakly. A star marks what is adsorbed. Each fragment is alone in its cell on a clean face, where a film that grows is crowded and rough. Energies are electronic, with no zero-point energy unless they say so. The slab is Ti24Si48, with its lowest 36 atoms held, in a cell of 1.11 nm² by 25 Å, with a dipole correction. Its k-mesh is 2×2 shifted for structures and 3×3 shifted for energies, which are extrapolated from a Gaussian smearing of 0.2 eV. Each energy had a search for lower electronic states. rev-vdW-DF2's also tested for a magnet, and the other methods have spin only where it found one. Free molecules and solids were relaxed in rev-vdW-DF2 too, in cells and meshes of their own, and each method has one cutoff for them and the slab. Atoms count as bonded within 1.22 times the sum of their covalent radii plus 0.1 Å, and hollows of different stacking aren't told apart. Wavenumbers are with the slab held still, so by the reduced mass the stretch of a bond to one of its atoms is too low, by up to about half where that atom is much the lighter.", "search": "The learned potential PET-MAD relaxed 112 starts, which were made by docking it at random sites. It then tried 64 changes to the lowest. Another learned potential relaxed 144 more starts. DFT relaxed 5 of the proposed structures.", "known_errors": ["Against 9 binding energies of H, O and small molecules on Ru, Rh and Ir, derived from measurements, the mean absolute error was 0.33 eV (29% of the mean size) in rev-vdW-DF2, 0.49 (43%) in r²SCAN+rVV10, 0.33 (29%) in optB88-vdW and 0.29 (25%) in RPBE. In rev-vdW-DF2, all of them were too strong. RPBE's error is mostly that of NH₃ and two alkanes, which it binds too weakly or not at all. In rev-vdW-DF2, 7 differences between them of over 0.2 eV (0.61 on average) were 25% off, and 100% had the right sign. So rev-vdW-DF2 missed our pass mark (0.2 eV and 25%, with differences under 50% off and 85% right in sign). Trends between faces are barely tested. No measured case had a halogen, a precursor or a large ligand, or was on Mo or a compound.", "A random 75 early fragments were searched again, about three times as hard and from another seed. In rev-vdW-DF2 that found a state over 0.1 eV lower (3% of a mean formation energy) in 6 of them, by at most 0.8 eV. The larger ones among them had had about 50 to 65 starts on PET-MAD, where later ones have 112."], "first_starts_that_became_something_else_on_PET-MAD": {"SiF2* + I*": 38, "SiFI* + F*": 3, "SiF* + F* + I*": 1}, "formation_energy_eV": {"reaction": "2 HF(g) + SiH4(g) + HI(g) → SiF2I* + 3.5 H2(g)", "rev-vdW-DF2": -5.24, "r²SCAN+rVV10": -5.39, "optB88-vdW": -5.35, "RPBE": -3.98, "range": "1.41 eV, 28% of their mean size (0.15 eV without RPBE)", "signs": "agree"}, "in_rev-vdW-DF2": {"bonded": "Si to 2 Ti; F to 1 Ti; I to 1 Ti", "bonds_to_the_slab_Å": {"Si2–Ti(s)": [2.53, 2.94], "F3–Ti(s)": [2.08], "I4–Ti(s)": [2.83]}, "own_bonds_Å": {"F1–Si2": 1.61, "Si2–F3": 1.76, "Si2–I4": 2.81}, "bader_charge_e": -0.75, "bader_charges_e": {"F1": -0.85, "Si2": 1.4, "F3": -0.85, "I4": -0.44}, "work_function_eV": {"clean": 4.38, "with_it": 4.89}, "d_band_centre_of_the_bonded_atoms_when_clean_eV": 1.04, "largest_move_of_a_slab_atom_Å": 0.13, "wavenumbers_cm-1": "42 57 92 98 118 142 179 228 242 364 504 827", "poses_and_their_eV_above_it_on_the_structures_mesh": [["Si to 2 Ti; F to 1 Ti; I to 1 Ti", 0.0], ["Si to 1 Ti; I to 1 Ti", 0.38], ["F to 1 Ti; Si to 2 Si and 2 Ti; I to 1 Ti", 0.39], ["F to 1 Ti; Si to 1 Si and 1 Ti; I to 1 Ti", 0.48], ["F to 1 Ti (×2); Si to 3 Si and 2 Ti", 0.57]], "structure_Å": "F1 0.00 0.00 3.22; Si2 -0.65 0.31 1.78; F3 -0.83 2.05 2.00; I4 -3.32 -0.01 2.59; Ti(s) 0.13 -0.32 -0.55; Ti(s) -0.78 2.65 0.01; Ti(s) -4.39 -0.58 0.04"}, "run_times": ["a search for a fragment's poses with the learned potential PET-MAD (76 atoms): 418 s on 16 vCPUs (Intel Xeon).", "relaxations with a learned potential, and not DFT (76 atoms): 13 s on one shared H100.", "rev-vdW-DF2 relaxation of a slab, 6 runs (72 to 76 atoms): 31 to 181 s each on 16 vCPUs (AMD EPYC, Intel Xeon).", "rev-vdW-DF2 single point on a slab, with a search for lower electronic states, 3 runs (72 to 76 atoms): 14 to 344 s each on 16 vCPUs (AMD EPYC).", "r²SCAN+rVV10 single point on a slab, with a search for lower electronic states, 2 runs (72 to 76 atoms): 68 to 104 s each on 16 vCPUs (AMD EPYC).", "optB88-vdW single point on a slab, with a search for lower electronic states, 2 runs (72 to 76 atoms): 31 to 46 s each on 16 vCPUs (AMD EPYC).", "RPBE single point on a slab, with a search for lower electronic states, 2 runs (72 to 76 atoms): 28 to 40 s each on 16 vCPUs (AMD EPYC, Intel Xeon).", "rev-vdW-DF2 force constants of an adsorbate by finite differences in the DFT code (76 atoms): 770 s on 16 vCPUs (Intel Xeon)."]}